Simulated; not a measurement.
{"film": "HfSi", "face": "HfSi(210)", "precursor": "Hf(N(CH3)2)3Cp", "co_reactants": ["SiHCl3", "H2"], "abbreviations": {"CpH": "cyclopentadiene, C5H6", "Cp": "cyclopentadienyl, C5H5"}, "about": "A calculated cycle of thermal atomic layer deposition (ALD), in growth on one face of the film itself, so it says nothing of nucleation on another material. Its values are calculated, and use a measurement only where they say so. The precursor and the process may never have been tried, and volatility wasn't calculated. * marks an adsorbed species, (g) a gas and (s) a solid. Formulas show which atoms are joined, and no multiple bonds.", "caveat": "In rev-vdW-DF2's tests of this slab with Cl, CO and an adatom, a finer k-mesh than the energies' moved an energy of adsorption by up to 0.004 eV (0.2%), a wider cell (where the site was the same) by 0.009 eV (0.5%), and more held layers by 0.07 eV (4.1%), where the percentages are of those energies' mean size.", "series": ["Thermal ALD on HfSi(210) with SiHCl3 and then H2, in which the metal's precursor changes", "Thermal ALD on HfSi(210) from Hf(N(CH3)2)3Cp, in which the co-reactant changes", "Thermal ALD from Hf(N(CH3)2)3Cp and SiHCl3 and then H2, in which the film or its face changes"], "conditions": "Hf(N(CH3)2)3Cp at 10 Pa for 2 s, then SiHCl3 at 100 Pa for 10 s, then H2 at 100 Pa for 10 s, each followed by 5 s in vacuum.", "method": {"slab": "The slab was cut from the crystal at rev-vdW-DF2's lattice (a = 6.878, b = 3.778, c = 5.234 Å), and is 6.0 Å thick, with its lowest 42% of atoms held and Si outermost. In rev-vdW-DF2 it had the lowest surface energy of 39 endings of 9 low-index faces that aren't polar, each in its smallest cell, at chemical potentials midway between those of the film's equilibria with its two neighbouring solids.", "dft": "Plane-wave PAW DFT in our DFT code. Each adsorbed fragment and each step was calculated alone on a slab about 11 to 14 Å wide. Learned potentials proposed poses and paths, and rev-vdW-DF2 gave the structures and the adsorbates' harmonic vibrations. r²SCAN+rVV10, optB88-vdW and RPBE are single points on those. optB88-vdW is close kin to rev-vdW-DF2, so their agreement shows little. RPBE has no dispersion, and can leave a molecule unbound on those structures, which acts as a false barrier to its landing, so its kinetics means little for bulky precursors.", "network": "The steps were listed by rule: the loss of each ligand, the scissions of small fragments, chosen transfers of H and of ligands, and the ways to volatile products. A step outside that list may be faster. A metal complex or silane that any of our cycles doses is taken only in the pose in which it lands, even where a step makes it on the face. Some have a form that is lower by 0.2 to about 2 eV, so such a step can be far too slow. A larger ligand breaks down only by the one or two routes that a rough search with the learned potential PET-MAD found easiest, and takes H in one order. That choice matters: for one Ru precursor, adding other cycles' carbon fragments cut the growth 7 to 600 times, and the precursor's own deposition thousands of times.", "rates": "Harmonic transition-state theory, on the adsorbates' own modes less a saddle's lowest, with those under 50 cm⁻¹ raised to that, and ideal gases with their full entropy. There's no tunnelling, and equivalent paths count once. Diffusion and a molecule's landing in its adsorbed state are assumed to have no barrier. An atom joins or leaves a solid, with no barrier, as a bare adatom. On a flat face a lone one usually lies well above the solid, so the last ligand may leave more easily at a real step or island. A metal atom can also do so with one of the face's O, as at a kink, and in a further run with one halogen. Either can give etching, which may or may not be real. Where DFT's layers of a compound film's own elements, or of Al or Zn, gather into islands, atoms also pass straight between those and the solids, which can speed etching as well as growth, though a step's values are a lone adatom's. Other atoms first have to leave theirs.", "simulation": "Our own mean-field rate equations, with 15 sites a nm² and nothing fitted to measurements, ran from the clean face for up to 100 cycles. Residues can go on building up for thousands, so even a growth that isn't marked as still changing may later fall, or stop. By-products never return, one with a metal, Si or B but no C or H leaves no faster than its vapour pressure in that functional allows (where it isn't also a reactant, and the calculated solids and 100 Pa of O2 can make it up; RPBE's is often many powers of ten above the others', and can give false etching), and the face keeps its structure. In a cycle, residues stay on top and block the face, and a solid that their chemical potentials favour is only noted. The precursor was also run by itself, on the steps that all its cycles on this face share, and once more with its metal's carbides, nitrides, oxides and phosphides free to grow and one atomic layer of the film within reach. Any carbon of its own can also become graphite, with no barrier, in a third such run, and in no other. In those three its own O, and its N except on a nitride, are crowded as its other fragments are. No other solid has a surface of its own, so the model can miss the growth of an oxide that ends a real window. The cycles ended sooner only where they repeated exactly, or were very slow to integrate. Any others are marked as still changing if their deposit varied by over 5% plus 0.005 atoms a nm² in the last 30, unless they swing. A swing's mean can depend on the time steps. The metal and each calculated compound of the film's two elements can grow, with no barrier to nucleation or to mixing, though a bare metal atom reaches a compound only through its pure solid, and one atomic layer of the earlier film can react in each cycle, or in the whole of a reactant's run by itself. Many windows rest on that depth. Si or B that nothing takes up stays adsorbed, so its dose limits itself by assumption. Bare foreign adatoms that are under 1e-20 a site name no solid, unless the face also holds islands of them, or bare carbon chains.", "crowding": "A fragment's binding weakens as in DFT's layers of it, or of one with the same two or more atoms other than H, and steeply beyond the densest, which a small cell can make too sharp for a large ligand. Any other, and NH3, is raised by the layer's spreading pressure times its van der Waals footprint, and if it's volatile by at most its binding. Any attraction in DFT's layers is left out, unless single atoms gather into islands. A gas with a calculated vapour pressure counts as volatile above 1e-4 Pa, a sharp switch that can itself start or stop the growth. Only this cycle's own layers lend their curves, so another cycle on this face may crowd the same fragment differently. A molecule that may lie on top of the layer takes almost no room, so one that evaporates slowly can pile up past a layer. A metal complex's saddle is raised as its reactants are, and any other by the mean of its two sides. There are no hydrogen bonds between unlike species, so NH3 and H2O are hindered too much. In 5678 of our rev-vdW-DF2 calculations of a fragment or a saddle in a layer of another, made after this rule was chosen, the mean rise was 0.52 eV, and 0.80 eV by this rule, whose mean error was 0.50 eV (77% of the rises' mean size). 40% of those layers were of O, CO, Cl or F, and 75% on pure metals. A full layer can jam, since a step's products need their whole size in it, which can give a false lack of growth. Growth can be very sensitive to those sizes: making one residue 7% smaller cut one cycle's a hundredfold, and giving fragments that differ only in H their own sizes, in place of one, moved some onsets by over 200 K, in several functionals alike. The model also assumes that H crowds only H, that bare metal atoms crowd only each other, that a co-reactant's own O, N, halogen, Si, B, Al or Zn species crowd only each other (but for O beside a halide or oxide precursor), and that all the rest crowd each other. In DFT's layers those groups do crowd each other. The assumption stands in for a real layer's defects and for reactions on top of it, so the groups' amounts can add up to more than a real face holds. One further run has a single group. Where a layer was calculated in two cells, and its lone fragment binds more strongly in the wider one than in the narrower, that gain is left out, as is any smaller repulsion."}, "checks_against_measurements": ["This model missed our pass mark against published processes (70% of each outcome right, and temperatures within 50 K, better than guessing their median and 75% in order). So did an earlier version, whose cases guided its changes. It ran at its own doses, on flat faces, and is fitted to no case, but wasn't built blind to any. Growth counted, self-limited or not, at any temperature that the paper tried, unless one foreign solid stayed favoured. The figures are rev-vdW-DF2's. Its new cases are too few for a pass. Of 6 processes that grew the metal, it grew it in 3, but all of those are just old cases with one more dose. In 6 that grew an oxide or a nitride, it grew no metal, but nothing else either. For 7 precursors, its temperatures of decomposition were a mean 219 K from the published ones (42% of the absolute temperature; +162 K with its sign), or 120 K (23%; +40 K) if their carbon can become graphite, against 85 K for guessing their median. Many of the published ones are only upper bounds, and one is disputed. On the old cases, which are no test of the changes, it grew the metal in 19 of the 24 that did (RPBE in 4, and rev-vdW-DF2 in 2 if every adsorbate crowds every other), and wrongly in 3 of the 11 that didn't. It was off by 78 K (16%; +58 K) in 18 lowest reported temperatures of growth, against 47 K for guessing, and by 267 K (50%; +255 K) in 8 of decomposition, or 126 K (24%; +37 K) with graphite, against 86 K. Temperatures outside 50 to 650 °C count as those ends, and without graphite 9 of the 15 precursors didn't decompose below 650 °C. Most of the processes that grew the metal burn the ligands of Ru, Rh or Ir, and none confirms the model's growth from a chloride, or of a silicide or an aluminide.", "The model also missed our pass mark on published processes for Co, Cu, Ni, Pt, W and four nitrides, with no silicide or aluminide among them. They were listed beforehand, but the model was then changed after runs on closely related cycles, and a few weren't calculated. In rev-vdW-DF2 it grew the metal in 13 of 15 that did (7 if every adsorbate crowds every other, and 4 in RPBE), though two of those were only a Cu precursor's own decomposition. The count stayed at 13 until more of nitrogen's steps were added, which made it 14, but that came after these results had been seen, so the gain is no test. It grew the metal in just 2 of 12 more that had been set aside as poorer tests. It grew a conducting nitride in 2 of 10 that did, and only from 450 °C. Of 28 that gave an oxide, another nitride or nothing, it wrongly grew the conductor in 11 (4 with that crowding), and nothing in 14. With O₂ or O₃ as the only co-reactant, all 12 processes of Co, Cu, Ni and W really gave oxides, but it gave the metal in 7. It was off by a mean 122 K (23% of the absolute temperature; +89 K with its sign) in 11 lowest reported temperatures of growth, most of all on the nitrides, against 79 K for guessing their median. In 11 temperatures of decomposition, many only bounds and none on Cu or Ni, it was off by 264 K (51%; +264 K), or 135 K (26%; +84 K) with graphite, against 66 K. Those figures count as 650 °C the 2 that didn't grow below that, and the 7 that didn't decompose (1 with graphite).", "Against the tabulated enthalpies of 26 whole reactions of 12 precursors (halides, carbonyls and RuO₄), for each molecule of precursor, the mean absolute error was 1.57 eV (47% of the mean size) in rev-vdW-DF2, 1.59 (47%) in r²SCAN+rVV10, 1.94 (57%) in optB88-vdW and 1.76 (52%) in RPBE. Every one was too far uphill in every method, so the methods' spread doesn't show this error. VASP repeated three of them in all but RPBE, and was a further 0.05 to 0.36 eV uphill (2% to 13% of the error). In rev-vdW-DF2, 93 differences between them of over 0.3 eV (5.1 on average) were 15% off, and 95% had the right sign. So rev-vdW-DF2 missed our pass mark (0.5 eV and 15%). For 3 that burn two precursors' ligands, the mean absolute error was 5.53 eV (8.9% of the mean size) in rev-vdW-DF2, 4.46 (7.1%) in r²SCAN+rVV10, 5.67 (9.1%) in optB88-vdW and 4.88 (7.8%) in RPBE. So rev-vdW-DF2 missed our pass mark (the same).", "Against 15 barriers of small molecules on Ru, Rh, Ir and NiAl, derived from measurements (three are those of functionals that match molecular beams, one of them RPBE), the mean absolute error was 0.41 eV (46% of the mean size) in rev-vdW-DF2, 0.50 (55%) in r²SCAN+rVV10, 0.35 (39%) in optB88-vdW and 0.16 (18%) in RPBE. On average rev-vdW-DF2 put the 7 from the gas 0.56 eV (77%) too low, the 5 splittings on the surface 0.29 eV (31%) too low and the 3 recombinations 0.28 eV (22%) too high. In rev-vdW-DF2, 29 differences between them of over 0.2 eV (0.87 on average) were 58% off, and 86% had the right sign. So rev-vdW-DF2 missed our pass mark (0.2 eV and 25%, with differences under 50% off and 85% right in sign). RPBE met it. Trends between faces are barely tested. No measured case had a halogen, a precursor or a large ligand, or was on Mo or a silicide.", "Against 9 binding energies of H, O and small molecules on Ru, Rh and Ir, derived from measurements, the mean absolute error was 0.33 eV (29% of the mean size) in rev-vdW-DF2, 0.49 (43%) in r²SCAN+rVV10, 0.33 (29%) in optB88-vdW and 0.29 (25%) in RPBE. In rev-vdW-DF2, all of them were too strong. RPBE's error is mostly that of NH₃ and two alkanes, which it binds too weakly or not at all. In rev-vdW-DF2, 7 differences between them of over 0.2 eV (0.61 on average) were 25% off, and 100% had the right sign. So rev-vdW-DF2 missed our pass mark (0.2 eV and 25%, with differences under 50% off and 85% right in sign). Trends between faces are barely tested. No measured case had a halogen, a precursor or a large ligand, or was on Mo or a compound."], "this_network": {"fragments": 111, "steps": {"with a saddle": 158, "with no saddle on their lowest proposed path": 2, "with an estimated top": 5, "dropped, since a fragment of theirs falls apart by itself": 2, "left out for want of a value": 1}, "layers": 20, "left_out": ["SiCl* + H* → HCl* + Si*"]}, "how_steps_are_given": "Each functional's list is the reaction energy and the barrier (electronic, in eV), and log10 of the rate constant per second at 200, 300 and 400 °C. All are for the bare face, and count from reactants that lie apart, so crowding changes them. A rate is the constant times each reactant's coverage, and a landing's is for one site at its dose's pressure. The bonds and the prefactor are rev-vdW-DF2's, and the prefactor goes with the electronic barrier at 300 °C. The lists of fastest steps rank only scissions, chosen transfers and desorption, and not additions or most other reverse steps, which may be faster.", "cycle": {"simulation": "rev-vdW-DF2's at 450 °C", "outcome": "self-limited growth, with solid HfC favoured", "its last cycle's balance for each Hf atom, to two figures, without traces but with side reactions, which an endless supply of gas can make huge": "Hf(N(CH3)2)3Cp(g) + 180000 SiHCl3(g) → 0.013 Hf3Si2(s) + 0.048 Hf5Si4(s) + 0.72 HfSi(s) + 5.1 SiCl4(g) + 0.85 SiH2Cl2(g) + 180000 SiCl2(g) + 2.1 C2H4(g) + 0.32 C2H2(g) + 2.9 HCN(g) + 2.5 H2(g) + 3.1 CH4(g) + 180000 HCl(g)", "route": "One closed route along that cycle's net flows, for one unit of HfSi. Others run beside it, so its net reaction needn't be the balance. On balance this route takes up no H2.", "net": {"reaction": "Hf(N(CH3)2)3Cp(g) + SiHCl3(g) → HfSi(s) + 7/2 C2H4(g) + 3 HCN(g) + CH4(g) + 3 HCl(g)", "electronic energy, and free energy at 200, 300 and 400 °C with each gas at 1 bar, in eV": {"rev-vdW-DF2": [9.37, 2.53, 1.26, 0.0], "r²SCAN+rVV10": [10.13, 3.29, 2.02, 0.76], "optB88-vdW": [9.48, 2.64, 1.37, 0.11], "RPBE": [7.27, 0.42, -0.84, -2.1]}, "agreement": "The functionals disagree on the sign at 300 °C, where they differ by up to 2.86 eV, or 208% of its mean size."}, "doses": [{"dose": "Hf(N(CH3)2)3Cp", "sum": "8/3 HfSi(s) + Hf(N(CH3)2)3Cp(g) → 2/3 Hf5Si4(s) + 1/3 Hf(cyclo[CCHCHCHCH])* + 3 HCN(g) + 28/3 H2(g) + 19/6 C2*", "steps": [{"step": "Hf(N(CH3)2)3Cp(g) → Hf(N(CH3)2)3(Cp)*", "rev-vdW-DF2": [-1.62, 0.0, 3.6, 3.6, 3.5], "r²SCAN+rVV10": [-1.8, 0.0, 3.6, 3.6, 3.5], "optB88-vdW": [-1.76, 0.0, 3.6, 3.6, 3.5], "RPBE": [0.55, 0.55, -10.7, -9.4, -8.6]}, {"step": "Hf(N(CH3)2)3(Cp)* → Hf(N(CH3)2)3* + (Cp)*", "times": "2/3", "note": "Its top is the highest of several saddles.", "rev-vdW-DF2": [-1.59, 0.48, 7.8, 8.7, 9.3], "r²SCAN+rVV10": [-1.55, 0.48, 7.8, 8.7, 9.3], "optB88-vdW": [-1.5, 0.46, 8.0, 8.9, 9.5], "RPBE": [-1.31, 0.61, 6.4, 7.5, 8.3], "bonds_at_the_saddle": "Hf–C 2.45 Å", "log10_prefactor": 12.9}, {"step": "Hf(N(CH3)2)3(Cp)* → Hf(N(CH3)2)2(Cp)* + N(CH3)2*", "times": "1/3", "note": "Its top is the highest of several saddles.", "rev-vdW-DF2": [-1.54, 0.35, 8.0, 8.7, 9.2], "r²SCAN+rVV10": [-1.56, 0.35, 8.0, 8.7, 9.2], "optB88-vdW": [-1.45, 0.37, 7.8, 8.5, 9.0], "RPBE": [-1.14, 0.63, 5.0, 6.2, 7.1], "bonds_at_the_saddle": "Hf–N 3.20 Å", "log10_prefactor": 11.8}, {"step": "Hf(N(CH3)2)2(Cp)* → Hf(N(CH3)2)(Cp)* + N(CH3)2*", "times": "1/3", "rev-vdW-DF2": [0.41, 2.4, 4.4, 5.7], "r²SCAN+rVV10": [0.54, 1.22, 0.9, 3.2, 4.7], "optB88-vdW": [0.43, 1.05, 2.7, 4.6, 6.0], "RPBE": [0.01, 0.88, 4.5, 6.1, 7.2], "bonds_at_the_saddle": "Hf–N 3.20 Å", "log10_prefactor": 13.9}, {"step": "Hf(N(CH3)2)3* → Hf(N(CH3)2)2* + N(CH3)2*", "times": "2/3", "rev-vdW-DF2": [0.84, 1.38, -0.5, 2.0, 3.8], "r²SCAN+rVV10": [0.99, 1.57, -2.6, 0.3, 2.4], "optB88-vdW": [0.89, 1.34, -0.1, 2.4, 4.1], "RPBE": [0.78, 1.11, 2.3, 4.4, 5.8], "bonds_at_the_saddle": "Hf–N 3.79 Å", "log10_prefactor": 14.1}, {"step": "Hf(N(CH3)2)(Cp)* → Hf(Cp)* + N(CH3)2*", "times": "1/3", "rev-vdW-DF2": [1.02, 1.66, -4.0, -1.0, 1.2], "r²SCAN+rVV10": [1.18, 1.72, -4.7, -1.5, 0.7], "optB88-vdW": [1.02, 1.61, -3.4, -0.5, 1.6], "RPBE": [0.74, 1.42, -1.5, 1.1, 3.0], "bonds_at_the_saddle": "Hf–N 3.34 Å", "log10_prefactor": 13.6}, {"step": "Hf(N(CH3)2)2* → Hf(CH3NCH2)(N(CH3)2)* + H*", "times": "2/3", "rev-vdW-DF2": [0.06, 0.65, 7.2, 8.2, 8.9], "r²SCAN+rVV10": [0.03, 0.69, 6.7, 7.8, 8.5], "optB88-vdW": [0.06, 0.69, 6.8, 7.8, 8.6], "RPBE": [0.14, 0.75, 6.1, 7.3, 8.1], "bonds_at_the_saddle": "C–H 1.56 Å", "log10_prefactor": 13.9}, {"step": "Hf(CH3NCH2)(N(CH3)2)* → Hf(N(CH3)2)* + CH3NCH2*", "times": "2/3", "rev-vdW-DF2": [1.18, 1.65, -3.5, -0.4, 1.8], "r²SCAN+rVV10": [1.4, 1.91, -6.2, -2.7, -0.2], "optB88-vdW": [1.33, 1.68, -3.8, -0.6, 1.6], "RPBE": [1.46, 1.46, -3.0, -0.3, 1.7], "bonds_at_the_saddle": "Hf–N 3.72 Å", "log10_prefactor": 14.1}, {"step": "Hf(Cp)* → Hf(cyclo[CCHCHCHCH])* + H*", "times": "1/3", "rev-vdW-DF2": [0.33, 0.95, 3.8, 5.4, 6.4], "r²SCAN+rVV10": [0.35, 1.0, 3.3, 4.9, 6.1], "optB88-vdW": [0.44, 1.0, 3.3, 4.9, 6.0], "RPBE": [0.77, 1.07, 2.6, 4.3, 5.5], "bonds_at_the_saddle": "C–H 1.63 Å", "log10_prefactor": 13.7}, {"step": "(Cp)* → cyclo[CCHCHCHCH]* + H*", "times": "2/3", "rev-vdW-DF2": [0.02, 1.38, -0.3, 1.9, 3.5], "r²SCAN+rVV10": [-0.01, 1.49, -1.5, 0.9, 2.7], "optB88-vdW": [0.13, 1.5, -1.7, 0.8, 2.6], "RPBE": [0.35, 1.67, -3.5, -0.7, 1.3], "bonds_at_the_saddle": "C–H 1.59 Å", "log10_prefactor": 14.0}, {"step": "cyclo[CCHCHCHCH]* → CHCHCHCHC*", "times": "2/3", "rev-vdW-DF2": [0.33, 1.84, -5.3, -2.0, 0.4], "r²SCAN+rVV10": [0.29, 1.92, -6.0, -2.6, -0.2], "optB88-vdW": [0.33, 1.85, -5.3, -2.0, 0.3], "RPBE": [0.52, 1.93, -6.1, -2.7, -0.3], "bonds_at_the_saddle": "C–C 2.06 Å", "log10_prefactor": 14.2}, {"step": "CHCHCHCHC* → CHCHCHC* + CH*", "times": "2/3", "rev-vdW-DF2": [0.11, 1.11, 1.9, 3.9, 5.2], "r²SCAN+rVV10": [0.07, 1.13, 1.7, 3.7, 5.1], "optB88-vdW": [0.1, 1.11, 1.8, 3.8, 5.2], "RPBE": [0.13, 1.18, 1.1, 3.2, 4.7], "bonds_at_the_saddle": "C–C 2.24 Å", "log10_prefactor": 13.6}, {"step": "Hf(N(CH3)2)* → Hf(CH3NCH2)* + H*", "times": "2/3", "rev-vdW-DF2": [0.21, 0.85, 6.1, 7.5, 8.5], "r²SCAN+rVV10": [0.22, 0.9, 5.6, 7.1, 8.1], "optB88-vdW": [0.23, 0.85, 6.2, 7.6, 8.5], "RPBE": [0.03, 0.59, 8.9, 9.8, 10.5], "bonds_at_the_saddle": "C–H 1.64 Å", "log10_prefactor": 15.0}, {"step": "Hf(CH3NCH2)* → Hf* + CH3NCH2*", "times": "2/3", "rev-vdW-DF2": [1.04, 1.27, -1.5, 0.9, 2.5], "r²SCAN+rVV10": [1.3, 1.51, -4.0, -1.3, 0.7], "optB88-vdW": [1.11, 1.31, -2.0, 0.5, 2.2], "RPBE": [1.51, 1.75, -6.6, -3.4, -1.1], "bonds_at_the_saddle": "Hf–N 3.95 Å", "log10_prefactor": 12.0}, {"step": "CHCHCHC* → CHCHC* + CH*", "times": "2/3", "rev-vdW-DF2": [0.25, 1.31, -0.2, 2.1, 3.7], "r²SCAN+rVV10": [0.22, 1.42, -1.5, 1.1, 2.9], "optB88-vdW": [0.21, 1.28, 0.1, 2.4, 4.0], "RPBE": [0.33, 1.44, -1.6, 0.9, 2.8], "bonds_at_the_saddle": "C–C 2.10 Å", "log10_prefactor": 13.6}, {"step": "N(CH3)2* → CH3NCH2* + H*", "times": "5/3", "rev-vdW-DF2": [0.18, 0.87, 4.3, 5.6, 6.6], "r²SCAN+rVV10": [0.19, 0.95, 3.5, 5.0, 6.0], "optB88-vdW": [0.33, 0.95, 3.4, 4.9, 6.0], "RPBE": [0.66, 1.19, 0.9, 2.8, 4.2], "bonds_at_the_saddle": "C–H 1.74 Å", "log10_prefactor": 13.3}, {"step": "CH3NCH2* → CH3NCH* + H*", "times": "3", "rev-vdW-DF2": [0.09, 0.56, 8.5, 9.3, 9.9], "r²SCAN+rVV10": [0.09, 0.59, 8.2, 9.1, 9.7], "optB88-vdW": [0.06, 0.58, 8.2, 9.1, 9.8], "RPBE": [0.17, 0.65, 7.5, 8.6, 9.3], "bonds_at_the_saddle": "C–H 1.64 Å", "log10_prefactor": 14.3}, {"step": "CH3NCH* → CH3N* + CH*", "times": "3", "rev-vdW-DF2": [-0.93, 0.99, 3.5, 5.2, 6.5], "r²SCAN+rVV10": [-1.05, 1.03, 3.0, 4.9, 6.1], "optB88-vdW": [-0.97, 0.98, 3.5, 5.3, 6.5], "RPBE": [-0.9, 2.5, 4.4, 5.8], "bonds_at_the_saddle": "C–N 2.01 Å", "log10_prefactor": 13.9}, {"step": "CHCHC* → CHC* + CH*", "times": "2/3", "rev-vdW-DF2": [0.7, 1.68, -3.4, -0.3, 1.8], "r²SCAN+rVV10": [0.64, 1.76, -4.2, -1.1, 1.2], "optB88-vdW": [0.69, 1.66, -3.2, -0.2, 1.9], "RPBE": [0.67, 1.62, -2.7, 0.2, 2.2], "bonds_at_the_saddle": "C–C 2.09 Å", "log10_prefactor": 14.4}, {"step": "CH3N* → CH2N* + H*", "times": "3", "rev-vdW-DF2": [0.57, 0.92, 4.2, 5.7, 6.7], "r²SCAN+rVV10": [0.62, 0.99, 3.5, 5.0, 6.2], "optB88-vdW": [0.6, 0.99, 3.5, 5.0, 6.2], "RPBE": [0.74, 2.5, 4.3, 5.5], "bonds_at_the_saddle": "C–H 1.73 Å", "log10_prefactor": 13.7}, {"step": "CH2N* → HCN* + H*", "times": "3", "rev-vdW-DF2": [0.64, 1.17, 2.4, 4.4, 5.7], "r²SCAN+rVV10": [0.63, 1.28, 1.2, 3.4, 4.9], "optB88-vdW": [0.73, 1.21, 2.0, 4.0, 5.4], "RPBE": [0.77, 1.21, 2.0, 4.0, 5.4], "bonds_at_the_saddle": "C–H 1.55 Å", "log10_prefactor": 14.7}, {"step": "CHC* → C2* + H*", "times": "2/3", "rev-vdW-DF2": [0.2, 1.01, 3.7, 5.4, 6.6], "r²SCAN+rVV10": [0.22, 1.11, 2.7, 4.5, 5.9], "optB88-vdW": [0.2, 1.0, 3.8, 5.5, 6.7], "RPBE": [0.35, 1.17, 2.1, 4.0, 5.4], "bonds_at_the_saddle": "C–H 1.87 Å", "log10_prefactor": 14.3}, {"step": "HCN* → HCN(g)", "times": "3", "rev-vdW-DF2": [1.78, 1.78, -1.5, 1.7, 4.0], "r²SCAN+rVV10": [1.94, 1.94, -3.2, 0.4, 2.8], "optB88-vdW": [1.68, 1.68, -0.4, 2.6, 4.7], "RPBE": [0.96, 0.96, 7.3, 9.0, 10.2], "log10_prefactor": 17.4}, {"step": "CH* → C* + H*", "times": "5", "rev-vdW-DF2": [0.78, 1.69, -3.8, -0.9, 1.2], "r²SCAN+rVV10": [0.95, 1.84, -5.4, -2.1, 0.1], "optB88-vdW": [0.75, 1.73, -4.2, -1.2, 0.9], "RPBE": [1.01, 1.78, -4.7, -1.6, 0.6], "bonds_at_the_saddle": "C–H 1.79 Å", "log10_prefactor": 14.0}, {"step": "2 C* → C2*", "times": "5/2", "rev-vdW-DF2": [-0.84, 0.83, 4.7, 6.2, 7.3], "r²SCAN+rVV10": [0.84, 4.5, 6.1, 7.2], "optB88-vdW": [-0.7, 0.85, 4.5, 6.1, 7.1], "RPBE": [0.67, 6.4, 7.6, 8.4], "bonds_at_the_saddle": "C–C 2.42 Å", "log10_prefactor": 13.5}, {"step": "2 H* → H2*", "times": "28/3", "rev-vdW-DF2": [0.09, 0.67, 6.5, 7.7, 8.6], "r²SCAN+rVV10": [0.1, 0.71, 6.1, 7.4, 8.3], "optB88-vdW": [0.05, 0.66, 6.6, 7.8, 8.6], "RPBE": [-0.03, 0.62, 7.1, 8.2, 9.0], "bonds_at_the_saddle": "H–H 1.29 Å", "log10_prefactor": 13.6}, {"step": "H2* → H2(g)", "times": "28/3", "rev-vdW-DF2": [0.38, 0.38, 11.0, 11.6, 11.9], "r²SCAN+rVV10": [0.44, 0.44, 10.4, 11.1, 11.5], "optB88-vdW": [0.37, 0.37, 11.2, 11.7, 12.1], "RPBE": [0.18, 0.18, 13.0, 13.1, 13.1], "log10_prefactor": 14.9}, {"step": "Hf* → Hf(s)", "times": "2/3", "reaction_energy_eV": {"rev-vdW-DF2": -1.46, "r²SCAN+rVV10": -1.71, "optB88-vdW": -1.49, "RPBE": -1.51}}, {"step": "5 HfSi(s) → Hf5Si4(s) + Si*", "times": "8/15", "reaction_energy_eV": {"rev-vdW-DF2": 1.03, "r²SCAN+rVV10": 1.21, "optB88-vdW": 0.96, "RPBE": 1.03}}, {"step": "1/2 Hf(s) + Si* → 1/2 HfSi2(s)", "times": "4/3", "reaction_energy_eV": {"rev-vdW-DF2": -0.97, "r²SCAN+rVV10": -1.07, "optB88-vdW": -0.96, "RPBE": -0.96}}, {"step": "5/6 HfSi2(s) → 1/6 Hf5Si4(s) + Si*", "times": "4/5", "reaction_energy_eV": {"rev-vdW-DF2": 0.35, "r²SCAN+rVV10": 0.36, "optB88-vdW": 0.34, "RPBE": 0.33}}]}, {"dose": "SiHCl3", "sum": "Hf5Si4(s) + SiHCl3(g) → 5 HfSi(s) + HCl(g) + 2 Cl*", "steps": [{"step": "SiHCl3(g) → SiHCl3*", "rev-vdW-DF2": [-1.71, 0.0, 4.8, 4.8, 4.8], "r²SCAN+rVV10": [-1.72, 0.0, 4.8, 4.8, 4.8], "optB88-vdW": [-1.68, 0.0, 4.8, 4.8, 4.8], "RPBE": [-0.52, 0.0, 4.8, 4.8, 4.8]}, {"step": "SiHCl3* → SiHCl2* + Cl*", "rev-vdW-DF2": [-0.91, 0.09, 11.4, 11.5, 11.7], "r²SCAN+rVV10": [-0.88, 0.16, 10.6, 10.9, 11.1], "optB88-vdW": [-1.02, 0.05, 11.8, 11.9, 12.0], "RPBE": [-0.94, 0.07, 11.5, 11.7, 11.8], "bonds_at_the_saddle": "Si–Cl 2.90 Å", "log10_prefactor": 12.3}, {"step": "SiHCl2* → SiHCl* + Cl*", "rev-vdW-DF2": [-0.3, 0.11, 11.8, 12.0, 12.1], "r²SCAN+rVV10": [-0.34, 0.16, 11.3, 11.6, 11.8], "optB88-vdW": [-0.32, 0.1, 11.9, 12.1, 12.2], "RPBE": [-0.41, 0.12, 11.7, 11.9, 12.1], "bonds_at_the_saddle": "Cl–Si 2.78 Å", "log10_prefactor": 13.0}, {"step": "SiHCl* → SiH* + Cl*", "rev-vdW-DF2": [-0.16, 0.04, 12.3, 12.3, 12.4], "r²SCAN+rVV10": [-0.12, 0.13, 11.3, 11.5, 11.7], "optB88-vdW": [-0.21, 0.07, 12.0, 12.1, 12.2], "RPBE": [-0.19, 0.16, 11.1, 11.4, 11.5], "bonds_at_the_saddle": "Si–Cl 2.74 Å", "log10_prefactor": 12.7}, {"step": "SiH* → Si* + H*", "rev-vdW-DF2": [-0.11, 0.29, 10.8, 11.2, 11.5], "r²SCAN+rVV10": [-0.16, 0.29, 10.7, 11.1, 11.5], "optB88-vdW": [-0.02, 0.39, 9.7, 10.3, 10.8], "RPBE": [-0.07, 0.35, 10.1, 10.7, 11.1], "bonds_at_the_saddle": "Si–H 1.92 Å", "log10_prefactor": 13.7}, {"step": "Hf5Si4(s) + Si* → 5 HfSi(s)", "reaction_energy_eV": {"rev-vdW-DF2": -1.03, "r²SCAN+rVV10": -1.21, "optB88-vdW": -0.96, "RPBE": -1.03}}, {"step": "Cl* + H* → HCl(g)", "note": "No minimum was found for HCl*, whose pieces stand for it.", "rev-vdW-DF2": [1.99, 1.99, -5.9, -2.2, 0.3], "r²SCAN+rVV10": [2.1, 2.1, -7.0, -3.1, -0.4], "optB88-vdW": [2.07, 2.07, -6.7, -2.9, -0.2], "RPBE": [1.53, 1.53, -0.9, 1.9, 3.8], "log10_prefactor": 15.3}]}, {"dose": "H2", "sum": "4/3 HfSi(s) + 1/3 Hf(cyclo[CCHCHCHCH])* + 28/3 H2(g) + 19/6 C2* + 2 Cl* → 1/3 Hf5Si4(s) + 7/2 C2H4(g) + CH4(g) + 2 HCl(g)", "steps": [{"step": "H2(g) → H2*", "times": "28/3", "rev-vdW-DF2": [-0.38, 0.0, 5.8, 5.7, 5.7], "r²SCAN+rVV10": [-0.44, 0.0, 5.8, 5.7, 5.7], "optB88-vdW": [-0.37, 0.0, 5.8, 5.7, 5.7], "RPBE": [-0.18, 0.0, 5.5, 5.4, 5.4]}, {"step": "H2* → 2 H*", "times": "28/3", "rev-vdW-DF2": [-0.09, 0.58, 7.4, 8.3, 8.9], "r²SCAN+rVV10": [-0.1, 0.61, 7.2, 8.1, 8.7], "optB88-vdW": [-0.05, 0.62, 7.1, 8.0, 8.7], "RPBE": [0.03, 0.65, 6.7, 7.7, 8.4], "bonds_at_the_saddle": "H–H 1.29 Å", "log10_prefactor": 13.4}, {"step": "Hf(cyclo[CCHCHCHCH])* + H* → Hf(Cp)*", "times": "1/3", "rev-vdW-DF2": [-0.33, 0.62, 6.4, 7.6, 8.4], "r²SCAN+rVV10": [-0.35, 0.65, 6.1, 7.4, 8.2], "optB88-vdW": [-0.44, 0.56, 7.1, 8.1, 8.9], "RPBE": [-0.77, 0.29, 9.9, 10.5, 10.9], "bonds_at_the_saddle": "C–H 1.63 Å", "log10_prefactor": 13.1}, {"step": "Hf(Cp)* → Hf* + (Cp)*", "times": "1/3", "rev-vdW-DF2": [1.49, 2.06, -8.5, -4.7, -2.0], "r²SCAN+rVV10": [1.83, 2.36, -11.7, -7.4, -4.3], "optB88-vdW": [1.45, 1.99, -7.7, -4.1, -1.5], "RPBE": [1.68, 2.19, -9.9, -5.8, -3.0], "bonds_at_the_saddle": "Hf–C 3.37 Å", "log10_prefactor": 13.4}, {"step": "(Cp)* → cyclo[CCHCHCHCH]* + H*", "times": "1/3", "values": "as above"}, {"step": "cyclo[CCHCHCHCH]* → CHCHCHCHC*", "times": "1/3", "values": "as above"}, {"step": "CHCHCHCHC* → CHCHCHC* + CH*", "times": "1/3", "values": "as above"}, {"step": "CHCHCHC* → CHCHC* + CH*", "times": "1/3", "values": "as above"}, {"step": "CHCHC* → CHC* + CH*", "times": "1/3", "values": "as above"}, {"step": "C2* + H* → CHC*", "times": "19/6", "rev-vdW-DF2": [-0.2, 0.82, 4.8, 6.3, 7.4], "r²SCAN+rVV10": [-0.22, 0.89, 4.1, 5.7, 6.9], "optB88-vdW": [-0.2, 0.8, 5.0, 6.5, 7.5], "RPBE": [-0.35, 0.82, 4.8, 6.3, 7.4], "bonds_at_the_saddle": "C–H 1.87 Å", "log10_prefactor": 13.5}, {"step": "CHC* + H* → CH2C*", "times": "7/2", "rev-vdW-DF2": [-0.57, 0.47, 8.1, 9.0, 9.6], "r²SCAN+rVV10": [-0.55, 0.57, 7.1, 8.2, 8.9], "optB88-vdW": [-0.65, 0.48, 8.1, 9.0, 9.6], "RPBE": [-0.74, 0.47, 8.2, 9.1, 9.7], "bonds_at_the_saddle": "C–H 1.67 Å", "log10_prefactor": 13.2}, {"step": "CH2C* + H* → CH2CH*", "times": "7/2", "rev-vdW-DF2": [-0.22, 0.62, 6.6, 7.7, 8.5], "r²SCAN+rVV10": [-0.26, 0.67, 6.1, 7.3, 8.2], "optB88-vdW": [-0.21, 0.65, 6.3, 7.5, 8.4], "RPBE": [-0.28, 0.61, 6.7, 7.8, 8.6], "bonds_at_the_saddle": "C–H 1.73 Å", "log10_prefactor": 13.2}, {"step": "CH2CH* + H* → C2H4*", "times": "7/2", "rev-vdW-DF2": [0.14, 0.88, 4.1, 5.8, 6.9], "r²SCAN+rVV10": [0.18, 0.95, 3.4, 5.1, 6.4], "optB88-vdW": [0.04, 0.87, 4.2, 5.8, 7.0], "RPBE": [-0.18, 0.83, 4.6, 6.2, 7.3], "bonds_at_the_saddle": "C–H 1.66 Å", "log10_prefactor": 13.5}, {"step": "C2H4* → C2H4(g)", "times": "7/2", "rev-vdW-DF2": [0.83, 0.83, 7.2, 8.6, 9.5], "r²SCAN+rVV10": [0.89, 0.89, 6.6, 8.1, 9.1], "optB88-vdW": [0.85, 0.85, 7.0, 8.4, 9.3], "RPBE": [0.27, 0.27, 13.0, 13.1, 13.1], "log10_prefactor": 15.9}, {"step": "CH* + H* → CH2*", "rev-vdW-DF2": [-0.26, 0.71, 5.6, 6.9, 7.9], "r²SCAN+rVV10": [-0.28, 0.78, 4.9, 6.4, 7.4], "optB88-vdW": [-0.25, 0.75, 5.2, 6.6, 7.6], "RPBE": [-0.31, 0.68, 5.9, 7.2, 8.1], "bonds_at_the_saddle": "C–H 1.73 Å", "log10_prefactor": 13.2}, {"step": "CH2* + H* → CH3*", "rev-vdW-DF2": [0.16, 0.98, 2.7, 4.5, 5.8], "r²SCAN+rVV10": [0.17, 1.7, 3.7, 5.1], "optB88-vdW": [0.16, 1.01, 2.4, 4.3, 5.6], "RPBE": [0.04, 0.94, 3.2, 4.9, 6.1], "bonds_at_the_saddle": "C–H 1.71 Å", "log10_prefactor": 13.1}, {"step": "CH3* + H* → CH4*", "rev-vdW-DF2": [-0.56, 0.55, 8.2, 9.2, 10.0], "r²SCAN+rVV10": [-0.59, 0.57, 8.0, 9.0, 9.8], "optB88-vdW": [-0.64, 0.49, 8.8, 9.7, 10.4], "RPBE": [-0.9, 0.29, 10.9, 11.5, 11.9], "bonds_at_the_saddle": "C–H 1.72 Å", "log10_prefactor": 14.1}, {"step": "CH4* → CH4(g)", "rev-vdW-DF2": [0.3, 0.3, 11.5, 11.9, 12.1], "r²SCAN+rVV10": [0.36, 0.36, 10.8, 11.3, 11.6], "optB88-vdW": [0.32, 0.32, 11.3, 11.7, 12.0], "RPBE": [-0.07, 0.0, 13.0, 13.1, 13.1], "log10_prefactor": 14.5}, {"step": "Cl* + H* → HCl(g)", "times": "2", "values": "as above"}, {"step": "Hf* → Hf(s)", "times": "1/3", "values": "as above"}, {"step": "5 HfSi(s) → Hf5Si4(s) + Si*", "times": "4/15", "values": "as above"}, {"step": "1/2 Hf(s) + Si* → 1/2 HfSi2(s)", "times": "2/3", "values": "as above"}, {"step": "5/6 HfSi2(s) → 1/6 Hf5Si4(s) + Si*", "times": "2/5", "values": "as above"}]}]}, "competing_reactions": {"fastest_steps_of_each_reactant_and_ligand": {"Hf(N(CH3)2)3(Cp)*": [{"step": "Hf(N(CH3)2)3(Cp)* → Hf(N(CH3)2)3* + (Cp)*", "values": "as above"}, {"step": "Hf(N(CH3)2)3(Cp)* → Hf(N(CH3)2)2(Cp)* + N(CH3)2*", "values": "as above"}, {"step": "Hf(N(CH3)2)3(Cp)* → Hf(cyclo[CCHCHCHCH])(N(CH3)2)3* + H*", "rev-vdW-DF2": [-1.24, 0.72, 6.7, 7.7, 8.5], "r²SCAN+rVV10": [-1.21, 0.78, 6.1, 7.3, 8.1], "optB88-vdW": [-1.05, 0.81, 5.7, 7.0, 7.8], "RPBE": [-0.39, 1.14, 2.2, 4.0, 5.3], "bonds_at_the_saddle": "C–H 1.50 Å", "log10_prefactor": 14.1}, {"step": "Hf(N(CH3)2)3(Cp)* → Hf(N(CH3)2)3Cp(g)", "rev-vdW-DF2": [1.62, 1.62, 4.2, 7.1, 9.1], "r²SCAN+rVV10": [1.8, 1.8, 2.3, 5.5, 7.7], "optB88-vdW": [1.76, 1.76, 2.7, 5.8, 8.0], "RPBE": [-0.55, 0.0, 13.0, 13.1, 13.1], "log10_prefactor": 21.3}], "SiHCl3*": [{"step": "SiHCl3* → SiCl3* + H*", "rev-vdW-DF2": [-0.38, 0.01, 12.6, 12.6, 12.6], "r²SCAN+rVV10": [-0.31, 0.02, 12.5, 12.5, 12.5], "optB88-vdW": [-0.41, 0.01, 12.6, 12.6, 12.6], "RPBE": [-0.37, 0.01, 12.6, 12.6, 12.6], "bonds_at_the_saddle": "Si–H 1.78 Å", "log10_prefactor": 12.7}, {"step": "SiHCl3* → SiHCl2* + Cl*", "values": "as above"}, {"step": "SiHCl3* → SiHCl3(g)", "rev-vdW-DF2": [1.71, 1.71, -1.2, 1.9, 4.0], "r²SCAN+rVV10": [1.72, 1.72, -1.2, 1.8, 4.0], "optB88-vdW": [1.68, 1.68, -0.9, 2.1, 4.2], "RPBE": [0.52, 0.52, 11.5, 12.4, 12.9], "log10_prefactor": 16.9}], "H2*": [{"step": "H2* → H2(g)", "values": "as above"}, {"step": "H2* → 2 H*", "values": "as above"}], "N(CH3)2*": [{"step": "N(CH3)2* → CH3NCH2* + H*", "values": "as above"}], "(Cp)*": [{"step": "(Cp)* → cyclo[CCHCHCHCH]* + H*", "values": "as above"}]}, "the_precursor_alone": {"about": "One dose and purge of the precursor on the clean face at 400 °C, in rev-vdW-DF2's simulation.", "gases_given_off_less_taken_up_per_nm2": {"H2(g)": 7.7, "Hf(N(CH3)2)3Cp(g)": -0.81, "HCN(g)": 0.13, "CH3NCH2(g)": 0.015, "HN(CH3)2(g)": 0.0057}, "left_on_each_nm2": {"C2*": 2.4, "N*": 2.3, "Hf(cyclo[CCHCHCHCH])*": 0.46, "CHCHC*": 0.41, "CHCHCHC*": 0.091}, "one_of_its_routes": "Hf(N(CH3)2)3Cp(g) → Hf(cyclo[CCHCHCHCH])* + 3 HCN(g) + 8 H2(g) + 3/2 C2*", "steps": [{"step": "Hf(N(CH3)2)3Cp(g) → Hf(N(CH3)2)3(Cp)*", "values": "as above"}, {"step": "Hf(N(CH3)2)3(Cp)* → Hf(N(CH3)2)2(Cp)* + N(CH3)2*", "values": "as above"}, {"step": "Hf(N(CH3)2)2(Cp)* → Hf(N(CH3)2)(Cp)* + N(CH3)2*", "values": "as above"}, {"step": "Hf(N(CH3)2)(Cp)* → Hf(Cp)* + N(CH3)2*", "values": "as above"}, {"step": "Hf(Cp)* → Hf(cyclo[CCHCHCHCH])* + H*", "values": "as above"}, {"step": "N(CH3)2* → CH3NCH2* + H*", "times": "3", "values": "as above"}, {"step": "CH3NCH2* → CH3NCH* + H*", "times": "3", "values": "as above"}, {"step": "CH3NCH* → CH3N* + CH*", "times": "3", "values": "as above"}, {"step": "CH3N* → CH2N* + H*", "times": "3", "values": "as above"}, {"step": "CH2N* → HCN* + H*", "times": "3", "values": "as above"}, {"step": "HCN* → HCN(g)", "times": "3", "values": "as above"}, {"step": "2 CH* → C2H2*", "times": "3/2", "rev-vdW-DF2": [-0.03, 1.25, -0.3, 2.0, 3.6], "r²SCAN+rVV10": [0.04, 1.36, -1.5, 1.1, 2.8], "optB88-vdW": [0.06, 1.3, -0.9, 1.5, 3.2], "RPBE": [0.01, 1.3, -0.9, 1.6, 3.3], "bonds_at_the_saddle": "C–C 2.31 Å", "log10_prefactor": 13.0}, {"step": "C2H2* → CHC* + H*", "times": "3/2", "rev-vdW-DF2": [0.55, 1.28, 1.8, 3.9, 5.4], "r²SCAN+rVV10": [0.55, 1.44, 0.1, 2.5, 4.2], "optB88-vdW": [0.54, 1.22, 2.5, 4.5, 5.9], "RPBE": [0.58, 1.33, 1.2, 3.4, 5.0], "bonds_at_the_saddle": "C–H 2.06 Å", "log10_prefactor": 15.2}, {"step": "CHC* → C2* + H*", "times": "3/2", "values": "as above"}, {"step": "2 H* → H2*", "times": "8", "values": "as above"}, {"step": "H2* → H2(g)", "times": "8", "values": "as above"}]}, "by_thermodynamics": {"about": "Each reactant's most favourable overall reaction by itself or with the film, whatever its rate, among the calculated solids and this network's gases, by rev-vdW-DF2's free energy at 300 °C.", "Hf(N(CH3)2)3Cp": {"reaction": "26 HfSi(s) + Hf(N(CH3)2)3Cp(g) → 13 HfSi2(s) + 11 HfC(s) + 3 HfN(s) + 23/2 H2(g)", "electronic energy, and free energy at 200, 300 and 400 °C with each gas at 1 bar, in eV": {"rev-vdW-DF2": [-9.25, -17.76, -18.91, -20.13], "r²SCAN+rVV10": [-8.19, -16.69, -17.85, -19.06], "optB88-vdW": [-10.23, -18.73, -19.89, -21.1], "RPBE": [-3.2, -11.7, -12.86, -14.07]}, "agreement": "The functionals agree on the sign at 300 °C, where they differ by up to 7.03 eV, or 40% of its mean size."}, "SiHCl3": {"reaction": "5/2 HfSi(s) + SiHCl3(g) → 7/4 HfSi2(s) + 3/4 HfCl4(g) + 1/2 H2(g)", "electronic energy, and free energy at 200, 300 and 400 °C with each gas at 1 bar, in eV": {"rev-vdW-DF2": [-0.91, -1.11, -1.15, -1.18], "r²SCAN+rVV10": [-0.71, -0.92, -0.95, -0.99], "optB88-vdW": [-0.93, -1.14, -1.17, -1.21], "RPBE": [-0.88, -1.11, -1.15]}}, "H2": "none"}, "decomposition_in_the_gas": {"method": "Single points in Gaussian bases in our DFT code, on PBE0-D3(BJ) structures, for the single steps that a search with the learned potential OrbMol-v2 found likeliest. Saddles have transition-state theory's rates, and bonds that break without one a ceiling, from rejoining at every collision. The rates are for 10 Pa of the vapour in 100 Pa of N2, and are forward ones alone, so less is lost where the products rejoin. Surfaces, chains and routes of several steps aren't counted, and can be far faster. Against 5 measured rates of silanes' and aluminium alkyls' eliminations at high pressure, the rates were off by a mean factor of 18.1 in ωB97M-V, 19.8 in PBE0-D3(BJ) and 86.0 in r²SCAN-D4. As free-energy barriers, in ωB97M-V, 8 differences between them of over 0.2 eV (0.68 on average) were 29% off, and 100% had the right sign. So ωB97M-V missed our pass mark (tenfold, with differences under 50% off and 85% right in sign). No transition metal's rate was checked, nor the slowing at low pressure. These rates aren't in the simulation.", "Hf(N(CH3)2)3Cp": {"fastest_at_400_°C": "Hf(N(CH3)2)3Cp → Hf(CH3NCH2)(N(CH3)2)Cp + HN(CH3)2", "log10 of the calculated channels' forward rate per second at 200, 300 and 400 °C": {"ωB97M-V": [-5.3, -1.1, 1.3], "PBE0-D3(BJ)": [-4.9, -0.8, 2.1], "r²SCAN-D4": [-5.4, -1.2, 1.8], "ωB97M(2)": [-5.5, -1.2, 1.6]}}, "SiHCl3": {"fastest_at_400_°C": "SiHCl3 → SiCl2 + HCl", "log10 of the calculated channels' forward rate per second at 200, 300 and 400 °C": {"ωB97M-V": [-18.0, -12.5, -8.6], "PBE0-D3(BJ)": [-16.2, -11.0, -7.4], "r²SCAN-D4": [-15.6, -10.5, -7.0], "ωB97M(2)": [-18.8, -13.1, -9.2], "CCSD(T)": [-18.4, -12.8, -8.9]}}, "H2": {"fastest_at_400_°C": "H2 → 2 H", "log10 of a ceiling on the calculated channels' forward rate per second at 200, 300 and 400 °C": {"ωB97M-V": [-39.8, -31.6, -25.8], "PBE0-D3(BJ)": [-38.0, -30.1, -24.5], "r²SCAN-D4": [-39.4, -31.3, -25.6], "ωB97M(2)": [-39.8, -31.6, -25.8], "CCSD(T)": [-40.2, -31.9, -26.1]}}}}, "simulated_growth": {"about": "Simulated every 25 °C. Growth is the metal's atoms a nm² in the last cycle, and counts from 0.15. It's unlimited, as in chemical vapour deposition, if it's over 30 or if a dose of the precursor by itself still deposits over a quarter as much after 200 to 1,900 s of it, on the shared steps, which lack any traps or routes that this cycle's add. That deposit may then still be changing, by tenfold or more. What one reactant deposits otherwise is named at about that share, and etching is a net loss of the metal. Such rates assume an endless supply of gas. Self-limited growth needn't be saturated, since the cycle may clear the residues that stop a reactant by itself. A window is where growth is self-limited, the metal's share of the deposit is within 9 at.% of the film's, the precursor doesn't go on depositing with its residues, and no foreign solid is named. One is named only if it's favoured at the end of every dose (in unlimited growth, of the precursor's), among the elements and the incomplete set of compounds, nearly all binary, that were calculated. The face also has to hold over one atom a nm² of each of its foreign elements, even if only in whole ligands, so a solid may be favoured within a window too. Of several, the one that gains most for each of its atoms is named, though another may be more stable. All four functionals put every checked deposition from a halide, a carbonyl or RuO4 too far uphill, by about half of its enthalpy's mean size, so a lack of growth, or etching, may be false even where they agree.", "doubt": "At 550 to 600 °C in rev-vdW-DF2; 650 °C in r²SCAN+rVV10; 550 °C in optB88-vdW the deposit's ratio of Si to Hf is over an eighth off 1, so some or all of it is another silicide or the metal, though it counts as HfSi. The precursor's carbon has no sink in the model's main runs, so any that stays shuts the face, and limits the growth by assumption. A lack of deposition by the precursor alone, or a window's upper end, is therefore no sign that it's stable. In the other limit, if its carbon can also become graphite with no barrier, which may be too easy, the precursor alone first goes on depositing at 575 °C in rev-vdW-DF2. Only bare C atoms and chains become graphite, so any other fragments can jam the face, and delay that by over 100 K. ", "rev-vdW-DF2": {"outcomes": {"50 to 200 °C": "no growth of HfSi, with solid C favoured", "225 °C": "no growth of HfSi, with solid HfC favoured", "250 to 350 °C": "no growth of HfSi, with solid HfN favoured", "375 to 425 °C": "no growth of HfSi, with solid HfC favoured", "450 to 500 °C": "self-limited growth, with solid HfC favoured", "525 °C": "self-limited growth, with solid HfN favoured", "550 to 600 °C": "self-limited growth", "625 to 650 °C": "etching"}, "°C": [100, 150, 200, 250, 300, 350, 400], "Hf in a cycle": [0, 0, 0, 0, 0, 0.0054, 0.035], "Si in a cycle": [0, 0, 0, 0, 0, 0.0054, 0.034], "Hf from the precursor alone, with no sink for its carbon": [0, 0, 0, 0, 0, 0, 0], "Hf from the precursor alone, if its residues can form solids, and its carbon graphite, with no barrier": [0, 0, 0, 0, 0.0053, 0, 0], "still_changing_in_the_last_cycle": "100 °C", "C left in broken ligands by its first dose": [2.0, 2.3, 4.4, 5.0, 7.9, 9.9, 8.7], "at_400_°C_where_the_cycles_give_no_growth": {"left_on_each_nm2": {"N*": 4.9, "Cl*": 2.7, "Hf(cyclo[CCHCHCHCH])*": 1.2}, "most_limiting_step": "Hf(N(CH3)2)3(Cp)* → Hf(N(CH3)2)3* + (Cp)*, in the dose and purge of Hf(N(CH3)2)3Cp. Its barrier on the bare face is 0.48 eV. Made ten times faster both ways, it raises the growth a few cycles later from 0.035 to 0.13, the most of 44 tried that pile up no residue. Over the last 20 of 200 more cycles the mean growth is 0.13 with that haste, and 0.036 without."}}, "r²SCAN+rVV10": {"outcomes": {"50 to 200 °C": "no growth of HfSi, with solid C favoured", "225 °C": "no growth of HfSi, with solid SiC favoured", "250 to 325 °C": "no growth of HfSi, with solid Si3N4 favoured", "350 °C": "no growth of HfSi, with solid Si3N4 favoured; a dose converts or removes nearly all of the main solid within reach, so the amounts may depend on that assumed depth", "375 °C": "no growth of HfSi, with solid Si3N4 favoured", "400 to 425 °C": "no growth of HfSi, with solid HfN favoured", "450 to 525 °C": "no growth of HfSi, with solid HfC favoured", "550 to 625 °C": "self-limited growth, with solid HfC favoured", "650 °C": "self-limited growth"}, "°C": [100, 150, 200, 250, 300, 350, 400], "Hf in a cycle": [0, 0, 0, 0, 0, 0, 0], "Si in a cycle": [0, 0, 0, 0, 0, 0, 0], "Hf from the precursor alone, with no sink for its carbon": [0, 0, 0, 0, 0, 0, 0], "Hf from the precursor alone, if its residues can form solids, and its carbon graphite, with no barrier": [0, 0, 0, 0, 0, 0, 0], "still_changing_in_the_last_cycle": "175 °C", "C left in broken ligands by its first dose": [0.89, 1.1, 1.7, 4.4, 6.5, 10, 10], "at_400_°C_where_the_cycles_give_no_growth": {"left_on_each_nm2": {"N*": 7.2, "Cl*": 2.8, "Hf(cyclo[CCHCHCHCH])*": 2.0, "Si*": 0.8}, "most_limiting_step": "Hf(Cp)* → Hf* + (Cp)*, in the dose and purge of H2. Its barrier on the bare face is 2.36 eV. Made ten times faster both ways, it raises the growth a few cycles later from 0.00088 to 0.0046, the most of 47 tried that pile up no residue. Over the last 20 of 200 more cycles the mean growth is 0.005 with that haste, and 0.00088 without. It makes a bare adatom, which real growth may not need."}}, "optB88-vdW": {"outcomes": {"50 to 200 °C": "no growth of HfSi, with solid C favoured", "225 to 250 °C": "no growth of HfSi, with solid HfC favoured", "275 to 375 °C": "no growth of HfSi, with solid HfN favoured", "400 °C": "no growth of HfSi, with solid HfC favoured", "425 to 450 °C": "self-limited growth, with solid HfC favoured", "475 to 525 °C": "self-limited growth, with solid HfN favoured", "550 °C": "self-limited growth", "575 °C": "no growth of HfSi", "600 to 650 °C": "etching"}, "°C": [100, 150, 200, 250, 300, 350, 400], "Hf in a cycle": [0, 0, 0, 0, 0, 0.02, 0.085], "Si in a cycle": [0, 0, 0, 0, 0, 0.02, 0.079], "Hf from the precursor alone, with no sink for its carbon": [0, 0, 0, 0, 0, 0, 0], "Hf from the precursor alone, if its residues can form solids, and its carbon graphite, with no barrier": [0, 0, 0, 0, 0, 0, 0], "still_changing_in_the_last_cycle": "375 to 400 °C", "where_the_film_loses_almost_only_Si,_which_can't_last": "125 °C", "earlier_cycles_that_did_grow_where_the_last_doesn't,_if_ten_or_more": {"400 °C": 20}, "C left in broken ligands by its first dose": [0.99, 1.0, 3.1, 4.7, 12, 13, 12], "at_400_°C_where_the_cycles_give_no_growth": {"left_on_each_nm2": {"N*": 12, "Cl*": 3.5, "Hf(cyclo[CCHCHCHCH])*": 0.58}}}, "RPBE": {"outcomes": {"50 to 250 °C": "no growth of HfSi", "275 to 300 °C": "no growth of HfSi; a dose converts or removes nearly all of the main solid within reach, so the amounts may depend on that assumed depth", "325 to 650 °C": "no growth of HfSi"}, "°C": [100, 150, 200, 250, 300, 350, 400], "Hf in a cycle": [0, 0, 0, 0, 0, 0, 0], "Si in a cycle": [0.023, 0.01, 0.036, 0.0076, 0, 0, 0], "Hf from the precursor alone, with no sink for its carbon": [0, 0, 0, 0, 0, 0, 0], "Hf from the precursor alone, if its residues can form solids, and its carbon graphite, with no barrier": [0, 0, 0, 0, 0, 0, 0], "still_changing_in_the_last_cycle": "100 to 275 °C", "C left in broken ligands by its first dose": [0, 0, 0, 0, 0, 0, 0], "at_400_°C_where_the_cycles_give_no_growth": {"left_on_each_nm2": {"Si*": 3.7}}}, "rev-vdW-DF2, if every adsorbate crowds every other": {"50 to 225 °C": "no growth of HfSi, with solid C favoured", "250 to 275 °C": "no growth of HfSi, with solid HfC favoured", "300 °C": "no growth of HfSi, with solid HfC favoured; a dose converts or removes nearly all of the main solid within reach, so the amounts may depend on that assumed depth", "325 °C": "no growth of HfSi, with solid HfN favoured; a dose converts or removes nearly all of the main solid within reach, so the amounts may depend on that assumed depth", "350 to 400 °C": "no growth of HfSi, with solid HfN favoured", "425 to 450 °C": "no growth of HfSi, with solid HfC favoured", "475 to 500 °C": "self-limited growth, with solid HfC favoured", "525 °C": "self-limited growth, with solid HfN favoured", "550 °C": "self-limited growth; a dose converts or removes nearly all of the main solid within reach, so the amounts may depend on that assumed depth", "575 to 650 °C": "self-limited growth"}, "rev-vdW-DF2, if a metal atom can join or leave the film with one halogen, as at a kink": {"50 to 200 °C": "no growth of HfSi, with solid C favoured", "225 °C": "no growth of HfSi, with solid HfC favoured", "250 to 325 °C": "no growth of HfSi, with solid HfN favoured", "350 to 425 °C": "etching, with solid HfN favoured", "450 °C": "etching, with solid HfC favoured", "475 °C": "etching, with solid HfC favoured; a dose converts or removes nearly all of the main solid within reach, so the amounts may depend on that assumed depth", "500 °C": "etching, with solid C favoured; a dose converts or removes nearly all of the main solid within reach, so the amounts may depend on that assumed depth", "525 °C": "etching, with solid HfN favoured; a dose converts or removes nearly all of the main solid within reach, so the amounts may depend on that assumed depth", "550 to 650 °C": "etching; a dose converts or removes nearly all of the main solid within reach, so the amounts may depend on that assumed depth"}}, "one_simulated_cycle": {"about": "Cycle 100 of rev-vdW-DF2's simulation at 450 °C, on each nm². Only the largest amounts are given.", "doses": [{"dose": "Hf(N(CH3)2)3Cp", "gases_given_off_less_taken_up": {"H2(g)": 1.7, "Hf(N(CH3)2)3Cp(g)": -0.16, "HCN(g)": 0.061}, "left_after_its_purge": {"N*": 4.6, "Cl*": 1.5, "Hf(cyclo[CCHCHCHCH])*": 0.83, "C2*": 0.72}, "change_in_solids": {"HfSi(s)": -0.38, "Hf5Si4(s)": 0.084, "Hf3Si2(s)": 0.023}}, {"dose": "SiHCl3", "gases_given_off_less_taken_up": {"SiHCl3(g)": -29000, "SiCl2(g)": 29000, "HCl(g)": 29000, "H2(g)": 3.2, "SiCl4(g)": 0.83, "SiH2Cl2(g)": 0.14, "HCN(g)": 0.072}, "left_after_its_purge": {"Cl*": 6.8, "N*": 4.5, "Hf(cyclo[CCHCHCHCH])*": 0.83, "C2*": 0.69}, "change_in_solids": {"HfSi(s)": 0.69, "Hf5Si4(s)": -0.12, "Hf3Si2(s)": -0.032}}, {"dose": "H2", "gases_given_off_less_taken_up": {"HCl(g)": 5.3, "H2(g)": -4.5, "CH4(g)": 0.51, "HCN(g)": 0.34, "C2H4(g)": 0.34, "C2H2(g)": 0.052}, "left_after_its_purge": {"N*": 4.2, "Cl*": 1.5, "Hf(cyclo[CCHCHCHCH])*": 0.78}, "change_in_solids": {"HfSi(s)": -0.19, "Hf5Si4(s)": 0.042}}]}, "simulated_window_up_to_400_°C": {"rev-vdW-DF2": "none", "r²SCAN+rVV10": "none", "optB88-vdW": "none", "RPBE": "none", "agreement": "No functional has one.", "rev-vdW-DF2, if every adsorbate crowds every other": "none", "rev-vdW-DF2, if the steps whose tops weren't found have no barrier": "none", "rev-vdW-DF2, if a metal atom can join or leave the film with one halogen, as at a kink": "none"}}